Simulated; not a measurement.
{"formula": "Sr2USe4", "space_group": "Pbam", "property": "magnetic ground state among collinear orders", "method": {"name": "r²SCAN+rVV10", "program": "dft", "known_error": "On compounds of Ce, Yb and the actinides in our tests, it told rightly whether a magnet has a net moment or is an antiferromagnet in 29 of 41, and gave moments to 30 of 43 that have no magnetic order. Its competing phases and elements may have used any of our builds. Put on one zero, their energies agreed within 0.13 meV per atom in nine of ten, but about one magnetic run in fifty ended in another state."}, "notes": ["The moments are spins alone, and a site's is that within a sphere whose radius is about 0.4 of its atom's shortest bond.", "A label such as Se1 counts that element's sites, in the structure's order.", "The values with spin–orbit coupling rest on a further run, with no atom moved and the spins started along c. All the others leave it out. A small change in an actinide's spin doesn't show that the coupling matters little.", "A partly filled 5f shell has several states in r²SCAN, and a calculation can end in one that is up to 0.1 eV per atom above the lowest, with another gap and another ranking of the magnetic orders.", "The moments on uranium are the spins alone, without the orbital moment, which opposes the spin and is usually as large or larger. The real moments on uranium, and their order, may be quite different, or they may vanish.", "r²SCAN puts the filled 5f levels of uranium too high and the empty ones too low, so the real gap may be much wider than r²SCAN's.", "With spin–orbit coupling a gap in r²SCAN+rVV10 is usually too narrow, so it needn't be nearer the real one than the gap without."], "caution": "Some of these results are doubtful; see the notes after them.", "structure": {"cell": {"a": 7.658, "b": 12.487, "c": 4.388}, "sites": [["Sr", "4g", 0.088, 0.3169, 0], ["U", "2b", 0, 0, 0.5], ["Se", "4g", 0.2345, 0.0488, 0], ["Se", "4h", 0.1319, 0.7928, 0.5]], "relaxed_in": "r²SCAN+rVV10", "starting_structure": "a calculated one from the Alexandria database"}, "values": {"magnetic_order": "antiferromagnetic", "kind_of_order_is_decided_in_this_method": false, "net_moment_μB_per_formula_unit": 0.0, "site_moments_μB": {"U": [2.0, -2.0], "Se1": [0.04, -0.04], "Se2": [0.04, -0.04]}, "with_spin_orbit": {"sizes_of_spin_moments_μB": {"U": 1.88}}, "without_it_on_the_same_k_points": {"sizes_of_spin_moments_μB": {"U": 2.0}}, "list_of_orders": [{"order": "spins opposed in all of the U–U pairs at 4.39 Å and half at 7.32 Å", "energy_meV_per_magnetic_atom": -27}, {"order": "the ground state's order (spins opposed in none of the U–U pairs at 4.39 Å and all at 7.32 Å)", "energy_meV_per_magnetic_atom": -0.6}, {"order": "spins opposed in none of the U–U pairs at 4.39 Å and half at 7.32 Å", "energy_meV_per_magnetic_atom": -0.6}, {"order": "parallel spins", "energy_meV_per_magnetic_atom": 0}]}, "ground_state": {"method": "r²SCAN+rVV10", "program": "dft", "energy_above_hull_meV_per_atom": 19}, "notes_on_the_results": {"notes": ["By their coarse meshes of k-points, the list's energies can be several meV off.", "The magnetic order is undecided, since the lowest states are too close to rank with confidence. One of them has a net moment of 2.0 μB per formula unit, and the values are for another. Spins are parallel out to 4.39 Å, and opposed in all of the U–U pairs at 7.32 Å and in none at 7.66 Å. The spins form alternating (010) layers, 6.2 Å apart.", "This is the lowest state found from seven collinear starts. The list's distances and energies, per U, are from rougher runs with fewer k-points, on the structure relaxed from parallel spins. With the full k-points, and relaxed only where that promised a gain, this state lies 0.6 meV per U below parallel spins. Relaxing this order promised next to no gain, so its structure is the one to which the parallel start relaxed. The order that is lowest in the list ends 10.2 meV per U above this one. The gap depends on the order: in r²SCAN+rVV10 and on the same k-points, another state, with a net moment of 2.0 μB per formula unit, has a gap that is 0.08 eV narrower. The list leaves out further states, from +8.5 up.", "The list's differences are far larger than the final runs', so its states probably have other fillings of the orbitals, and those differences aren't couplings of the spins."]}}